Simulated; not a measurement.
{"formula": "TlH3F4", "space_group": "R-3c", "property": "effective masses", "method": {"name": "r²SCAN without spin–orbit coupling or phonons, as the bare bands' conductivity masses, averaged over each edge's carriers at 300 K", "program": "The DFT code and BoltzTraP2 26.3.1", "known_error": "Without spin–orbit coupling, masses in compounds of Tl, Pb, Bi, Po or At can be far off, and in our tests on two lead chalcogenides were about four times the measured ones or more."}, "notes": ["A carrier's mass is the harmonic mean over directions.", "The distance to the next band is the least at one k-point, among the states within 0.1 eV of the edge.", "Spin–orbit coupling on its heavy atoms can change the masses markedly.", "Coordinates of k are in the reciprocal axes of the conventional cell.", "The remaining notes are on the crystal's structure and ground state.", "Without spin–orbit coupling, the gap in r²SCAN of a halide of Tl or Pb is typically about 10% too narrow.", "With spin–orbit coupling a gap in r²SCAN is usually too narrow, so it needn't be nearer the real one than the gap without."], "structure": {"cell": {"a": 7.731, "c": 12.02}, "sites": [["Tl", "6b", 0, 0, 0], ["H", "18e", 0.1842, 0, 0.25], ["F", "6a", 0, 0, 0.25], ["F", "18e", 0.311, 0, 0.25]], "relaxed_in": "r²SCAN", "starting_structure": "a calculated one, made by putting other elements into a structure from the Materials Project or the Crystallography Open Database and relaxing it with the learned potential PET-OMat"}, "values": {"electron_mass_mₑ": 0.73, "electron_masses_by_direction_mₑ": {"in the ab plane": 0.82, "along c": 0.61}, "electron_density_of_states_mass_mₑ": 1.5, "effective_density_of_conduction_states_at_300_K_per_cm3": 4.8e+19, "conduction_bottom_at": "zone-boundary point k = (0, 0.5, 1)", "distance_to_the_next_conduction_band_eV": 0.43, "hole_mass_mₑ": 1.8, "hole_masses_by_direction_mₑ": {"in the ab plane": 2.4, "along c": 1.2}, "hole_density_of_states_mass_mₑ": 1.8, "effective_density_of_valence_states_at_300_K_per_cm3": 6.1e+19, "valence_top_at": "Γ", "distance_to_the_next_valence_band_eV": 1.27}, "ground_state": {"method": "r²SCAN", "program": "dft", "energy_above_hull_meV_per_atom": 0, "magnetic_order": "none"}, "run_times": {"this_property": ["r²SCAN single point with band energies (16 atoms, 50 k-points, bands at 44 k-points): 9 s on 4 vCPUs (Intel Xeon).", "r²SCAN single point with band energies, 4 runs (16 atoms, 50 k-points): from 8 s (bands at 320 k-points) to 12 s (bands at 246 k-points) on 16 vCPUs (AMD EPYC), summing to 38 s.", "BoltzTraP2, band interpolation and Boltzmann transport (16 atoms, 3 bands, 452 irreducible k-points): 4 s on 4 vCPUs (AMD EPYC).", "Together these used 11 vCPU-minutes."]}}